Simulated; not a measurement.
{"formula": "Na2HgAuBr6", "space_group": "P1", "property": "effective masses", "method": {"name": "r²SCAN+rVV10 without spin–orbit coupling or phonons, as the bare bands' conductivity masses, averaged over each edge's carriers at 300 K", "program": "The DFT code and BoltzTraP2 26.3.1"}, "notes": ["A carrier's mass is the harmonic mean over directions.", "The distance to the next band is the least at one k-point, among the states within 0.1 eV of the edge.", "Spin–orbit coupling on its heavy atoms can change the masses markedly.", "The moments are held in their order, which a real crystal may have lost at 300 K. Another order, even of nearly the same energy, can halve or double a heavy mass.", "Values are capped at 50 mₑ. A heavier mass is only rough, and the interpolation's noise can make it far too light.", "The remaining notes are on the crystal's structure and ground state.", "Without a U, the gap in r²SCAN+rVV10 of a compound with moments on an open d shell can be several times too narrow.", "r²SCAN+rVV10 can choose the wrong magnetic order, or give one to a crystal that really has none."], "caution": "Some of these results are doubtful; see the notes after them.", "values": {"electron_mass_mₑ": 6.9, "electron_masses_by_direction_mₑ": {"at 11° from [011]": 3.0, "at 8° from [01−1]": 10, "at 2° from the normal to the bc plane": "over 50"}, "electron_density_of_states_mass_mₑ": 7.1, "effective_density_of_conduction_states_at_300_K_per_cm3": 4.7e+20, "distance_to_the_next_conduction_band_of_its_spin_eV": 1.02, "hole_mass_mₑ": 12, "hole_masses_by_direction_mₑ": {"at 2° from [011]": 5.4, "at 18° from [11−1]": 20, "at 21° from [1−10]": "over 50"}, "hole_density_of_states_mass_mₑ": 12, "effective_density_of_valence_states_at_300_K_per_cm3": 1.1e+21, "distance_to_the_next_valence_band_of_its_spin_eV": 0.99}, "structure": {"cell": {"a": 6.877, "b": 7.128, "c": 7.522, "alpha": 68.42, "beta": 64.76, "gamma": 65.22}, "sites": [["Na", "1a", 0, 0, 0], ["Na", "1a", 0.4607, 0.5268, 0.5152], ["Hg", "1a", 0.1678, 0.1908, 0.4411], ["Au", "1a", 0.6562, 0.6813, 0.959], ["Br", "1a", 0.0158, 0.7868, 0.7247], ["Br", "1a", 0.2805, 0.603, 0.1908], ["Br", "1a", 0.391, 0.1076, 0.6697], ["Br", "1a", 0.5828, 0.9001, 0.2035], ["Br", "1a", 0.7414, 0.4171, 0.7578], ["Br", "1a", 0.9124, 0.2785, 0.2442]], "relaxed_in": "r²SCAN+rVV10", "starting_structure": "a calculated one from the Alexandria database"}, "ground_state": {"method": "r²SCAN+rVV10", "program": "dft", "energy_above_hull_meV_per_atom": 63, "magnetic_order": "antiferromagnetic"}, "notes_on_the_results": {"notes": ["Electrons: 3.05 mₑ at 11° from [011], 10.4 at 8° from [01−1] and 100 at 2° from the normal to the bc plane, with a harmonic mean of 6.91. Their density-of-states mass, with all bands and valleys, is 7.10 mₑ. At the edge's own wavevector, the next band of its spin lies 1.68 eV higher. Among the states within 0.1 eV of the edge, that vertical distance falls to about 1.02 eV.", "Holes: 5.36 mₑ at 2° from [011], 20.5 at 18° from [11−1] and 57 at 21° from [1−10], with a harmonic mean of 11.9. Their density-of-states mass, with all bands and valleys, is 12.5 mₑ. At the edge's own wavevector, the next band of its spin lies 1.13 eV lower. Among the states within 0.1 eV of the edge, that vertical distance falls to about 0.99 eV.", "The gap of these bands, 0.55 eV, is well under HSE06's, 1.24, so their edges may be other states than the real ones, or have other shapes.", "The magnetic cell is twice as large as the crystal's primitive cell. That folds the bands, so the next band can be the same one, brought from another wavevector."], "on_the_method": {"known_error": "We have no test on magnets or on bands as narrow as its electrons' and holes', whose masses depend strongly on the functional, and whose real carriers often hop as small polarons."}}, "run_times": {"this_property": ["r²SCAN+rVV10 single point with band energies, 5 runs (20 atoms, 72 k-points, spin-polarised): from 39 s (bands at 2 k-points) to 4.9 min (bands at 320 k-points) on 16 vCPUs (Intel Xeon), summing to 13 min.", "BoltzTraP2, band interpolation and Boltzmann transport (20 atoms, 4 bands, 294 irreducible k-points): 2 s on 4 vCPUs (Intel Xeon).", "Together these used 3.4 vCPU-hours."]}}